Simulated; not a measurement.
{"formula": "CaPb2WO6", "space_group": "P2_1/c", "property": "electric field gradients and quadrupole couplings", "method": {"name": "r²SCAN", "program": "dft", "known_error": "In our tests on 74 crystals, 83 quadrupole couplings of various elements lay typically 10% from the measured ones, and within 25% four times in five, though small ones can be far off."}, "notes": ["The gradients are for atoms at rest. Vzz is the tensor's principal value of largest size. A coupling is the size of eQVzz/h, for the isotope's tabulated quadrupole moment Q (Stone, IAEA, INDC(NDS)-0833, 2021). A site's number counts its element's sites in the structure's order.", "Spin–orbit coupling is left out, which can move the gradients at and beside Pb and W. In our tests it moved some heavy elements' by next to nothing, and Bi's in Bi₂Se₃ by over half.", "We haven't compared a gradient at Pb and W with measurement, so the known error doesn't cover it.", "The remaining notes are on the crystal's structure and ground state.", "The gap in r²SCAN is typically 20 to 30% too narrow, by our tests.", "With spin–orbit coupling a gap in r²SCAN is usually too narrow, so it needn't be nearer the real one than the gap without."], "caution": "Some of these results are doubtful; see the notes after them.", "values": {"sites": {"Ca": {"Vzz_1e21_V_per_m2": 0.53, "asymmetry": 0.74, "isotope": "43Ca", "quadrupole_coupling_size_MHz": 0.523, "highest_NQR_line_MHz": 0.106}, "Pb": {"Vzz_1e21_V_per_m2": -12.2, "asymmetry": 0.46}, "W": {"Vzz_1e21_V_per_m2": -2.37, "asymmetry": 0.85}, "O1": {"Vzz_1e21_V_per_m2": -1.28, "asymmetry": 0.34, "Vzz_axis": "at 35° to its shortest bond (to W)", "isotope": "17O", "quadrupole_coupling_size_MHz": 0.794, "highest_NQR_line_MHz": 0.233}, "O2": {"Vzz_1e21_V_per_m2": -1.34, "asymmetry": 0.55, "Vzz_axis": "at 43° to its shortest bond (to W)", "isotope": "17O", "quadrupole_coupling_size_MHz": 0.83, "highest_NQR_line_MHz": 0.237}, "O3": {"Vzz_1e21_V_per_m2": -1.32, "asymmetry": 0.96, "Vzz_axis": "at 42° to its shortest bond (to W)", "isotope": "17O", "quadrupole_coupling_size_MHz": 0.82, "highest_NQR_line_MHz": 0.218}}}, "structure": {"cell": {"a": 5.833, "b": 5.863, "c": 10.104, "beta": 125.2}, "sites": [["Ca", "2a", 0, 0, 0], ["Pb", "4e", 0.2449, 0.0304, 0.7513], ["W", "2d", 0.5, 0, 0.5], ["O", "4e", 0.1921, 0.1869, 0.4571], ["O", "4e", 0.2772, 0.7293, 0.4562], ["O", "4e", 0.3587, 0.02, 0.2743]], "relaxed_in": "r²SCAN", "starting_structure": "a calculated one from the Alexandria database"}, "ground_state": {"method": "r²SCAN", "program": "dft", "energy_above_hull_meV_per_atom": 54, "magnetic_order": "none"}, "notes_on_the_results": {"notes": ["By Löwdin's projections, O1's p orbital along the axis of Vzz holds 1.67 electrons, and the two across it 1.65 each on average; O2's p orbital along the axis of Vzz holds 1.68 electrons, and the two across it 1.64 each on average; O3's p orbital along the axis of Vzz holds 1.68 electrons, and the two across it 1.64 each on average. These counts move charge from anions to cations, so they compare only between sites with like neighbours, and to about 0.03 electron. In our tests an imbalance of under 0.2 electron followed the gradient poorly.", "Where the asymmetry is near 1, Vzz's sign and axis say little."]}, "run_times": {"this_property": ["r²SCAN single point with electric field gradients (20 atoms, 150 k-points): 5 s on 16 vCPUs (AMD EPYC).", "r²SCAN single point (20 atoms, 150 k-points): 7 s on 16 vCPUs (AMD EPYC).", "Together these used 3.2 vCPU-minutes."]}}